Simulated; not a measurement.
{"formula": "La4GeBiS2", "space_group": "P2/m", "property": "optical response and colour of a metal", "method": {"name": "r²SCAN+rVV10", "program": "dft", "known_error": "In our tests on 21 metals, its reflectance near 633 nm missed the measured one by 4 percentage points in the median, but by 19 to 28 in copper, TiN and AuAl₂, and in an earlier test by 38 in VN."}, "notes": ["The spectrum is that of independent particles, without local fields or spin–orbit coupling. The free electrons' damping isn't calculated, but taken as 0.1 eV. The transitions between bands are smeared by 0.1 eV, and their lifetimes, which would smooth peaks and dips, are left out.", "A reflectance is a flat surface's at normal incidence, and the colour is that of its mirror reflection in daylight. They and ε are means over polarisations. The film is free-standing and has that mean ε, and the sunlight is AM1.5G. The sphere is far smaller than the wavelength, and a value for a range is a mean over photon energy. The dip is the lowest clear local minimum from 390 to 750 nm, and its place is only rough.", "r²SCAN+rVV10 misplaces the f levels of La, so the transitions from or to them are unreliable.", "The lowest plasmon is taken as the first energy at which ε₁ rises through zero with an ε₂ under 2, or under 5 if that zero is sharp. The strongest peak of energy loss can lie far higher. Over 8 eV ε₁ often grazes zero, so the plasmon can be many eV wide, and another zero could have counted. Its energy hasn't been tested against measurement."], "values": {"unscreened_plasma_energy_of_free_electrons_eV": 3.04, "least_unscreened_plasma_energy_over_polarisations_eV": 2.91, "polarisation_of_plasmon_and_onset": "none, as they are those of the mean ε", "lowest_plasmon_eV": 11.45, "interband_onset_eV": null, "reflectance_percent": {"450 nm": 33, "550 nm": 31, "633 nm": 29, "650 nm": 29}, "permittivity_at_633_nm": {"ε1": 6.2, "ε2": 6.7}, "dip_in_reflectance": {"wavelength_nm": 630, "reflectance_percent": 29}, "interband_ε2": {"0.5 eV": 2.2, "0.75 eV": 2.6, "1 eV": 5.6, "1.25 eV": 8.5, "1.5 eV": 9.8, "2 eV": 6.7, "3 eV": 8.0, "5 eV": 7.5}, "colour_CIELAB": {"L*": 62, "a*": -1, "b*": -3, "C*": 3}, "sunlight_absorbed_by_an_opaque_piece_percent": 65, "daylight_through_a_10_nm_film_percent": 48, "width_of_hyperbolic_range_eV": 0.0, "absorption_of_a_small_sphere_in_water_um2_per_um3": {"400 to 700 nm": 13, "700 to 1350 nm": 7.3}, "mean_interband_ε2_from_800_to_2500_nm": 5.9}, "structure": {"cell": {"a": 7.466, "b": 4.384, "c": 7.646, "beta": 109.76}, "sites": [["La", "2m", 0.2633, 0, 0.7668], ["La", "2n", 0.256, 0.5, 0.2415], ["Ge", "1a", 0, 0, 0], ["Bi", "1f", 0, 0.5, 0.5], ["S", "1e", 0.5, 0.5, 0], ["S", "1g", 0.5, 0, 0.5]], "relaxed_in": "r²SCAN+rVV10", "starting_structure": "a calculated one from the Alexandria database"}, "ground_state": {"method": "r²SCAN+rVV10", "program": "dft", "energy_above_hull_meV_per_atom": 72, "magnetic_order": "none"}, "notes_on_the_results": {"notes": ["The free electrons' plasma energy is 3.04 eV (3.1 along b, 3.1 nearly perpendicular to the bc plane and 2.9 at 7° from c). The mean ε₁ first rises through zero at 0.77 eV, but with an ε₂ of 4.8 that is too damped to count as a plasmon. With such a loss a zero counts only if its width is under a fifth of its energy, and this one's width is 0.21 eV, which depends on the assumed damping. The lowest zero that is sharp, or has little loss, is the plasmon at 11.45 eV.", "Up to 8 eV, the mean ε₂ of the transitions between bands has local peaks of 10 at 1.4 eV, 8.8 at 2.7 eV and 8.2 at 6.0 eV. It is already over 1 at 0.3 eV, the lowest energy that is looked at, so no onset is given. A clear window, in which it stays under 1 just above the plasmon, is looked for only where the plasmon lies under 5 eV.", "At 633 nm, depending on the polarisation, the reflectance runs from 27 to 32%, a contrast of 5 points.", "Between 0.5 and 5 eV, a small sphere of it in water absorbs with its most prominent peak at 0.75 eV, where its cross-section for each volume is 15 μm² per μm³ and ε is −3.7 + 3.3i for the polarisation that absorbs most. By 5 eV that cross-section has risen further, to 42. The sphere's plasmon needs ε₁ near −3.5 and a small ε₂.", "From 6.09 eV to 6.78 eV, ε₁ is negative for one polarisation and positive for another, and that is the widest of several such stretches. But to count as hyperbolic it has to be larger in size than ε₂ in both, and no such range is 0.05 eV wide. Within that stretch it comes nearest at 6.44 eV, where ε is −0.94 + 8.0i along b and 0.91 + 7.3i at 30° from a."]}, "run_times": {"this_property": ["r²SCAN+rVV10 single point with independent-particle optics (8 atoms, 250 k-points, 156 bands, k·p interpolation between the k-points): 55 s on 16 vCPUs (AMD EPYC)."]}}